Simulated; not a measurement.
{"formula": "Pd2AgBi2", "space_group": "Immm", "property": "Bader charges", "method": {"name": "r²SCAN, with Bader's analysis of the density", "program": "our DFT code", "known_error": "In our tests on over 100 crystals, our DFT code's and VASP's mean charges of an element differed by 0.01 e in the median, and by about 0.3 e at most, in perchlorates, where our DFT code's match a calculation with all the electrons."}, "notes": ["A Bader charge is not an oxidation state: in a salt it's usually smaller, and in an alloy it also counts how the atoms share the space.", "Our own script averages the atoms' charges, and gives any maximum of the density on a bond between two like atoms of a non-metal or metalloid to those atoms.", "Electrons between the atoms, as in an electride, count as an atom's unless the density has a maximum there.", "The values leave out spin–orbit coupling."], "structure": {"cell": {"a": 4.134, "b": 6.244, "c": 8.151}, "sites": [["Pd", "4g", 0, 0.2803, 0], ["Ag", "2b", 0, 0.5, 0.5], ["Bi", "4i", 0, 0, 0.2935]], "relaxed_in": "r²SCAN", "starting_structure": "a calculated one from the Alexandria database"}, "values": {"mean_charges_e": {"Pd": -0.39, "Ag": 0.0, "Bi": 0.39}, "mean_basin_volumes_Å3": {"Pd": 18.7, "Ag": 18.6, "Bi": 24.6}}, "ground_state": {"method": "r²SCAN", "program": "our DFT code", "energy_above_hull_meV_per_atom": 117, "magnetic_order": "none"}, "run_times": {"this_property": ["Our DFT code, r²SCAN single point with Bader charges (5 atoms, 864 k-points): 31 s on 4 vCPUs (Intel Xeon)."]}}